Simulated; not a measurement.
{"formula": "V2O(BO3)", "space_group": "P2_1/c", "property": "band gap", "method": {"name": "HSE06, without phonons or spin–orbit coupling", "program": "dft", "known_error": "In our tests HSE06 left no gap in two magnets that are measured to have one of about 1 eV or more."}, "notes": ["The calculation keeps the crystal's symmetry, so it could miss a gap that needs orbitals or charges to order, or atoms to pair.", "The remaining notes are on the crystal's structure and ground state.", "r²SCAN+U can choose the wrong magnetic order, or give one to a crystal that really has none.", "With a U, an order of the d orbitals can distort a crystal far more than it really does."], "caution": "The crystal's structure or ground state is in some doubt; see the notes after the results.", "values": {"band_gap_eV": 0.0, "sizes_of_the_largest_moments_within_atomic_spheres_μB": {"V": 1.89}}, "structure": {"cell": {"a": 3.115, "b": 9.201, "c": 10.014, "beta": 107.44}, "sites": [["V", "4e", 0.0449, 0.113, 0.3051], ["V", "4e", 0.3272, 0.6172, 0.5618], ["B", "4e", 0.3734, 0.1606, 0.624], ["O", "4e", 0.1309, 0.5121, 0.3781], ["O", "4e", 0.2275, 0.2344, 0.4977], ["O", "4e", 0.3985, 0.0143, 0.628], ["O", "4e", 0.4949, 0.2391, 0.7489]], "relaxed_in": "r²SCAN+U (U = 1 eV on V)", "starting_structure": "a calculated one from the Open Quantum Materials Database"}, "ground_state": {"method": "r²SCAN+U", "program": "dft", "energy_above_hull_meV_per_atom": 7, "band_gap_eV": 0.0, "magnetic_order": "antiferromagnetic"}, "notes_on_the_results": {"notes": ["The remaining notes are on the crystal's structure and ground state.", "The crystal's relaxation began in space group Pnma with 28 atoms in the primitive cell, and didn't keep that symmetry.", "The ground state's Fermi level lies about 0.1 eV above a gap of about 0.3 eV, with 4 electrons between them for every 56 atoms, and about 0.6 eV below a gap of about 1.6 eV, with 8 holes between them for every 56 atoms.", "The crystal comes out as a metal with its U, which suits insulators: a U favours moments, and an order of charges or orbitals that would open a gap can be missed."]}, "run_times": {"this_property": ["HSE06 single point with band energies, 2 runs (56 atoms, 24 k-points, bands at 9 k-points, spin-polarised): 2.0 to 2.1 min each on 32 vCPUs (AMD EPYC).", "PBEsol+U single point, 2 runs (56 atoms, 6 k-points, spin-polarised): 18 s each on 4 vCPUs (AMD EPYC).", "PBEsol+U search for the lowest filling of the orbitals (56 atoms, 6 k-points, spin-polarised, light settings): 2.5 min on 16 vCPUs (AMD EPYC).", "Together these used 2.9 vCPU-hours."]}}